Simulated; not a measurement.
{"formula": "Rb2Ni3InF12", "space_group": "R-3m", "property": "band gap", "method": {"name": "HSE06, without phonons or spin–orbit coupling", "program": "dft", "known_error": "In our tests HSE06 and r²SCAN disagreed on which magnets are half-metals, as on Co₂MnSi and Co₂FeSi, and we have no test of one spin's gap against measurement."}, "notes": ["HSE06 exaggerates a metal's splitting of the spins, and can make a half-metal of one that really has no such gap, or no moments.", "The calculation keeps the crystal's symmetry, so it could miss a gap that needs orbitals or charges to order, or atoms to pair.", "The remaining notes are on the crystal's structure and ground state.", "r²SCAN+U can choose the wrong magnetic order, or give one to a crystal that really has none."], "caution": "The crystal's structure or ground state is in some doubt; see the notes after the results.", "values": {"band_gap_eV": 0.0, "gap_of_one_spin_eV": 5.68, "sizes_of_the_largest_moments_within_atomic_spheres_μB": {"Ni": 1.53}}, "structure": {"cell": {"a": 7.188, "c": 18.391}, "sites": [["Rb", "6c", 0, 0, 0.3868], ["Ni", "9d", 0.5, 0, 0.5], ["In", "3a", 0, 0, 0], ["F", "18h", 0.1305, 0.8695, 0.1814], ["F", "18h", 0.1424, 0.8576, 0.9412]], "relaxed_in": "r²SCAN+U (U = 2.4 eV on Ni)", "starting_structure": "a calculated one from the Alexandria database"}, "ground_state": {"method": "r²SCAN+U", "program": "dft", "energy_above_hull_meV_per_atom": 18, "band_gap_eV": 0.0, "magnetic_order": "ferromagnetic", "kind_of_order_is_decided_in_this_method": false}, "notes_on_the_results": {"notes": ["The bands touch, cross or nearly do, so any gap is under 0.05 eV.", "The band edges aren't followed once the gap has closed, so how far the bands overlap or have crossed is unknown.", "It is a half-metal in HSE06: the minority spin has a gap of 5.68 eV, with the Fermi level about 1.1 eV above the gap's lower edge.", "In r²SCAN+U it is a half-metal too.", "The remaining notes are on the crystal's structure and ground state.", "The magnetic order is undecided, since the lowest states are too close to rank with confidence.", "The crystal comes out as a metal with its U, which suits insulators: a U favours moments, and an order of charges or orbitals that would open a gap can be missed."]}, "run_times": {"this_property": ["HSE06 single point with band energies (18 atoms, 4×4×4 k-mesh, bands at 2 k-points, spin-polarised): 2.5 min on 16 vCPUs (Intel Xeon).", "HSE06 single point with band energies (18 atoms, 4×4×4 k-mesh, bands at 2 k-points, spin-polarised): 43 s on 32 vCPUs (AMD EPYC).", "PBEsol+U single point, 2 runs (18 atoms, 2×2×2 k-mesh, spin-polarised): 3 to 4 s each on 4 vCPUs (AMD EPYC).", "PBEsol+U search for the lowest filling of the orbitals (18 atoms, 2×2×2 k-mesh, spin-polarised, light settings): 4 s on 4 vCPUs (AMD EPYC).", "Together these used 64 vCPU-minutes."]}}